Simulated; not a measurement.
{"title": "Cr dissolved in Ru₂Al₃", "series": ["Cr in intermetallic compounds, on a host atom's site", "Guests in Ru₂Al₃, on the Al site", "Guests in Ru₂Al₃, on the Ru site"], "method": "Plane-wave PAW DFT in our DFT code, in a neutral periodic cell of the ideal crystal, of fixed size, at 0 K, with no zero-point energy or spin–orbit coupling. The learned potential PET-MAD-S 1.6 proposed starting structures, and gives none of the values. r²SCAN relaxed them with quicker settings: a 2×2×2 k-mesh, a smearing of 0.2 eV, coarser grids, larger cores for a host's late metals, and plane waves that fade out around 390 eV. r²SCAN's energies are single points at those structures, on a 5×5×5 mesh (interpolated from a coarser one) with that cutoff at 510 eV and a search for lower electronic and magnetic states, and are extrapolated from a smearing of 0.1 eV to none. PBEsol, RPBE and optB86b-vdW gave single points on the coarse mesh, with spin only where r²SCAN has moments and with those structures stretched to each one's own lattice, and take r²SCAN's correction for the mesh.", "definitions": "A solution energy is that of putting one guest atom in the crystal, and is positive where that costs energy. The guest comes from body-centred cubic Cr, begun antiferromagnetic, whose atoms' moments, in μB, are 2.5 in r²SCAN, 0.0 in PBEsol, 1.4 in RPBE and 0.8 in optB86b-vdW. A removed host atom goes to a reservoir at either of two limits. Each is where the host meets that pure element (hexagonal close-packed Ru; face-centred cubic Al) or, if that comes first, where the other element's vacancies cost nothing. Each method has its own limits, which are named as in r²SCAN. These are outer bounds, which ignore antisites, the host's other compounds and any that the guest would form. A relaxation volume is by how much the defect would swell the crystal at a fixed shape (which the bulk modulus also assumes), from the cell's pressure. The strain energy is roughly what that swelling would take off the solution energy, and hasn't been taken off. A route's highest saddle includes the making of any vacancy, and so is its activation energy in equilibrium, along its easiest direction. Routes and sites that aren't listed aren't compared, and may be lower.", "known_errors": "These solution energies haven't been checked against measurements. In compounds, activation energies were on average 51% off the measured ones, and 9 of 10 were too high. That misses our mark for the values. In tests, a final mesh 1.6 times as dense moved 9 solution energies by 0.03 eV on average (0.9% of their size, and 0.06 eV at most). Cells of twice the size moved 15 solution energies by 0.05 eV on average (1.4% of their size, and 0.19 eV at most). VASP in our DFT code's place moved 9 solution energies by 0.01 eV on average (0.3% of their size, and 0.03 eV at most).", "doubts": ["Some of these results are doubtful; see the notes after them."], "host": {"name": "Ru₂Al₃", "structure": "Os₂Al₃ type", "space_group": "I4/mmm (139)", "r²SCAN lattice constants, Å": [3.077, 3.077, 14.287], "r²SCAN bulk modulus, GPa": 194, "supercell": "125 sites, at least 13.01 Å from their images", "formation energy, eV per atom": {"r²SCAN": -0.77, "PBEsol": -0.67, "RPBE": -0.67, "optB86b-vdW": -0.67}, "r²SCAN mean Bader charges, e": {"Ru": -2.96, "Al": 1.98}, "r²SCAN chemical potentials, in eV from the pure elements'": {"Ru-rich": {"Ru": 0.0, "Al": -1.28}, "Al-rich": {"Ru": -1.92, "Al": 0.0}}}, "sites": {"on the Ru site": {"solution energy, eV": {"against pure Ru": {"r²SCAN": 1.3, "PBEsol": 1.57, "RPBE": 1.35, "optB86b-vdW": 1.54}, "Ru-rich": {"r²SCAN": 1.3, "PBEsol": 1.57, "RPBE": 1.35, "optB86b-vdW": 1.54}, "Al-rich": {"r²SCAN": -0.61, "PBEsol": -0.11, "RPBE": -0.33, "optB86b-vdW": -0.13}}, "agreement": "r²SCAN, PBEsol, RPBE and optB86b-vdW put its value against pure Ru from 1.30 to 1.57 eV, a spread of 21% of r²SCAN's value.", "in r²SCAN": {"guest's nearest atoms' distances, Å": {"Al": [2.6, 2.6, 2.6, 2.6, 2.68, 2.68, 2.68, 2.68, 3.02], "Ru": [2.83, 3.02, 3.02, 3.02, 3.03]}, "guest's Bader charge, e": -0.08, "guest's Bader volume, Å³": 14.3, "guest's moment, μB": 2.92, "relaxation volume, Å³": 2.0, "those distances in the perfect crystal, Å": {"Al": [2.51, 2.51, 2.51, 2.51, 2.65, 2.65, 2.65, 2.65, 2.86], "Ru": [3.02, 3.08, 3.08, 3.08, 3.08]}, "guest's distance from the site, Å": 0.12, "largest move of a host atom, Å": 0.1, "strain energy of the fixed cell, eV": 0.0, "atoms around the guest (x y z from it, Å)": "Al -1.55 -1.55 1.40; Al 1.55 -1.55 1.41; Al -1.55 1.55 1.40; Al 1.55 1.55 1.41; Al 1.60 1.60 -1.43; Al -1.60 1.60 -1.43; Al -1.60 -1.60 -1.43; Al 1.60 -1.60 -1.43; Ru 0.00 0.00 -2.83; Al 0.00 0.00 3.02; Ru -3.02 0.00 0.12; Ru 0.00 3.02 0.12; Ru 3.02 0.00 0.12; Ru 0.00 -3.02 0.12"}}, "on the Al site": {"solution energy, eV": {"against pure Al": {"r²SCAN": 1.55, "PBEsol": 1.69, "RPBE": 1.5, "optB86b-vdW": 1.64}, "Ru-rich": {"r²SCAN": 0.27, "PBEsol": 0.57, "RPBE": 0.38, "optB86b-vdW": 0.52}, "Al-rich": {"r²SCAN": 1.55, "PBEsol": 1.69, "RPBE": 1.5, "optB86b-vdW": 1.64}}, "agreement": "r²SCAN, PBEsol, RPBE and optB86b-vdW put its value against pure Al from 1.50 to 1.69 eV, a spread of 12% of r²SCAN's value.", "in r²SCAN": {"guest's nearest atoms' distances, Å": {"Ru": [2.65, 2.65, 2.65, 2.65, 2.65, 2.65, 2.65, 2.65], "Al": [2.76, 2.76, 3.05, 3.05, 3.05, 3.05]}, "guest's Bader charge, e": 0.89, "guest's Bader volume, Å³": 10.1, "guest's moment, μB": 2.48, "relaxation volume, Å³": 0.3, "those distances in the perfect crystal, Å": {"Ru": [2.65, 2.65, 2.65, 2.65, 2.65, 2.65, 2.65, 2.65], "Al": [2.77, 2.77, 3.08, 3.08, 3.08, 3.08]}, "guest's distance from the site, Å": 0.0, "largest move of a host atom, Å": 0.03, "strain energy of the fixed cell, eV": 0.0, "atoms around the guest (x y z from it, Å)": "Ru -1.54 1.54 -1.52; Ru 1.54 1.54 -1.52; Ru -1.54 1.54 1.52; Ru -1.54 -1.54 -1.52; Ru 1.54 -1.54 1.52; Ru -1.54 -1.54 1.52; Ru 1.54 1.54 1.52; Ru 1.54 -1.54 -1.52; Al 0.00 0.00 -2.76; Al 0.00 0.00 2.76; Al -3.05 0.00 0.00; Al 0.00 3.05 0.00; Al 3.05 0.00 0.00; Al 0.00 -3.05 0.00", "each Wyckoff site's energy over the lowest, with the quicker settings, eV": [["2a", 0.0], ["4e", 0.18]]}}}, "compared": {"Ru-rich": {"lowest of these sites": {"r²SCAN": "Al site", "PBEsol": "Al site", "RPBE": "Al site", "optB86b-vdW": "Al site"}, "each route's highest saddle over the guest on its lowest site, eV": {"by Ru vacancies": {"r²SCAN": 6.74, "PBEsol": 6.5, "RPBE": 6.15, "optB86b-vdW": 6.36}, "by Al vacancies": {"r²SCAN": 2.87, "PBEsol": 2.63, "RPBE": 2.34, "optB86b-vdW": 2.43}}, "lowest of these routes": {"r²SCAN": "by Al vacancies", "PBEsol": "by Al vacancies", "RPBE": "by Al vacancies", "optB86b-vdW": "by Al vacancies"}}, "Al-rich": {"lowest of these sites": {"r²SCAN": "Ru site", "PBEsol": "Ru site", "RPBE": "Ru site", "optB86b-vdW": "Ru site"}, "each route's highest saddle over the guest on its lowest site, eV": {"by Ru vacancies": {"PBEsol": 3.83, "RPBE": 3.49, "optB86b-vdW": 3.67}, "by Al vacancies": {"r²SCAN": 6.31, "PBEsol": 5.55, "RPBE": 5.29, "optB86b-vdW": 5.31}}, "lowest of these routes": {"r²SCAN": "by Ru vacancies", "PBEsol": "by Ru vacancies", "RPBE": "by Ru vacancies", "optB86b-vdW": "by Ru vacancies"}}}, "notes_on_the_results": {"doubts": ["The route by Ru vacancies has doubts, which its own record lists.", "The route by Al vacancies has doubts, which its own record lists."]}, "run_times": ["r²SCAN relaxation of the perfect supercell, in our DFT code (125 atoms): 48 s on 16 vCPUs (AMD EPYC).", "r²SCAN single points at the full cutoff, on the fine mesh with a search for lower electronic states, and on the coarse mesh, in our DFT code, 3 runs (125 atoms): 32 to 37 s each on one H100.", "single points in PBEsol, RPBE, optB86b-vdW, in our DFT code, 3 runs (125 atoms): 14 to 30 s each on one H100.", "relaxations of a reference crystal or molecule in each functional, in our DFT code, 8 runs (1 to 5 atoms): 6 to 80 s each on 8 vCPUs (AMD EPYC, AMD EPYC 9755, Intel Xeon).", "a search for single sites' forms with the learned potential PET-MAD-S 1.6, which only proposes structures, 2 runs (125 atoms): 135 to 188 s each on 4 vCPUs (AMD EPYC).", "r²SCAN relaxations of one site, in our DFT code, 2 runs (125 atoms): 277 to 356 s each on 8 vCPUs (AMD EPYC 9755)."]}